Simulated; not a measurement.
{"formula": "Pt5GaP", "space_group": "P4/mmm", "property": "surface energy and work function", "of": {"face": "(1 0 0)", "terminations": ["Pt3P, with Pt2Ga at 1.96 Å beneath it as cut", "Pt2Ga, with Pt3P at 1.96 Å beneath it as cut"]}, "method": {"name": "r²SCAN on a slab", "program": "dft", "known_error": "In our r²SCAN tests, work functions were 0.2 eV too low on average and up to 0.7 (37 faces of 16 crystals), and five elements' mean surface energies within 21% of measurement; compounds' are untested."}, "notes": ["The surface stress is rough: in our test on one face of a metal, it went from 0.8 to 1.9 N/m with the mesh and the thickness.", "The cut breaks 22.3 Pt–Pt (2.77 to 2.80 Å), 14.8 Pt–Ga (2.77 to 2.80 Å) and 7.4 Pt–P (2.43 Å) bonds per nm², for the two new faces together.", "The slab's two sides differ, so its energy and stress are their means, and any pair of numbers is in the order of the terminations.", "The slab is bare and stoichiometric. A learned potential (PET-OMat) chose its cut and starting positions, from which r²SCAN relaxed it, with its middle held. A reconstruction may have been missed, and no other thickness was tried.", "The values leave out spin–orbit coupling."], "structure": {"cell": {"a": 3.913, "c": 6.888}, "sites": [["Pt", "1a", 0, 0, 0], ["Pt", "4i", 0, 0.5, 0.2903], ["Ga", "1c", 0.5, 0.5, 0], ["P", "1b", 0, 0, 0.5]], "relaxed_in": "r²SCAN", "starting_structure": "a calculated one from the Materials Project", "slab": {"atoms": 28, "thickness_A": 15.7, "surface_cell": {"a": 3.91, "b": 6.89, "gamma": 90.0}}}, "values": {"mean_surface_energy_J_per_m2": 1.7, "work_function_eV": [5.39, 4.65], "mean_tensile_surface_stress_averaged_over_directions_N_per_m": 2.3, "outer_atoms_move_out_from_slab_middle_A": [{"Pt": {"least": -0.17, "greatest": -0.03}, "P": 0.0}, {"Pt": -0.01, "Ga": 0.33}]}, "ground_state": {"method": "r²SCAN", "program": "dft", "energy_above_hull_meV_per_atom": 0, "magnetic_order": "none"}, "notes_on_the_results": {"notes": ["Another cut of this face gives 1.69 J/m²."]}, "run_times": {"this_property": ["The learned potential PET-OMat, first guess at the structure, which DFT may not use (7 atoms): 11 s on 4 vCPUs (Intel Xeon).", "The learned potential PET-OMat, screening and relaxations of candidate slabs, 3 runs (at most 112 atoms): from 48 s (1 face) to 3.8 min (13 faces) on 16 vCPUs, summing to 5.7 min.", "r²SCAN relaxation in a fixed cell, 5 runs (cell with vacuum): from 31 s (28 atoms, 49 k-points, 4 steps) to 85 s (56 atoms, 30 k-points, 7 steps) on 16 vCPUs, summing to 4.9 min.", "r²SCAN single point, 8 runs: from 13 s (14 atoms, 10×10×10 k-mesh) to 1.9 min (56 atoms, 56 k-points, cell with vacuum) on 16 vCPUs, summing to 6.4 min.", "r²SCAN single point, 2 runs (7 atoms): 37 s (1,904 k-points) and 58 s (1,960 k-points) on 4 vCPUs (AMD EPYC).", "Together these used 4.7 vCPU-hours.", "These runs were for 5 cuts of its faces together."]}}